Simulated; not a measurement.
{"formula": "TiNbCrIr", "space_group": "F-43m", "property": "Mössbauer parameters", "of": {"nucleus": "193Ir"}, "method": {"name": "r²SCAN", "program": "dft", "known_error": "In our tests its isomer shifts missed 7 measured ones by 0.12 mm/s on average, of a range of 2.5, but none was in an alloy."}, "notes": ["The parameters are for atoms at rest. They are calculated with harder PAW data than usual. Velocities are for the γ ray of 73 keV.", "The isomer shift is against Ir metal, from the density at the nucleus by a straight line that is fitted to the measured shifts of 7 sites. So few sites make the known error itself unsure, and five of them are complex ions, which we calculated in salts of our own choice.", "The values leave out spin–orbit coupling.", "The remaining notes are on the crystal's structure and ground state.", "r²SCAN puts the magnetic metals Cr, Fe and Co too low in energy beside many of their compounds, so one that has been made can seem unstable, most of all where that element is among its competing phases."], "values": {"sites": {"Ir": {"isomer_shift_mm_per_s": 2.04, "quadrupole_splitting_mm_per_s": 0}}}, "structure": {"cell": {"a": 6.192}, "sites": [["Ti", "4a", 0, 0, 0], ["Nb", "4b", 0.5, 0.5, 0.5], ["Cr", "4c", 0.25, 0.25, 0.25], ["Ir", "4d", 0.75, 0.75, 0.75]], "relaxed_in": "r²SCAN", "starting_structure": "a calculated one from the Alexandria database"}, "ground_state": {"method": "r²SCAN", "program": "dft", "energy_above_hull_meV_per_atom": 104, "magnetic_order": "none"}, "notes_on_the_results": {"notes": ["By Löwdin's projections, Ir's d orbitals hold 7.84 electrons. These counts move charge from anions to cations, so they compare only between sites with like neighbours, and to about 0.03 electron."]}, "run_times": {"this_property": ["r²SCAN single point with electric field gradients, 2 runs (4 atoms, 800 eV cutoff): 46 s (19×19×19 k-mesh) and 95 s (26×26×26 k-mesh) on 4 vCPUs (AMD EPYC).", "r²SCAN single point (4 atoms, 15×15×15 k-mesh): 14 s on 4 vCPUs (AMD EPYC).", "Together these used 10 vCPU-minutes."]}}